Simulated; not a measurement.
{"formula": "Co4PtAl5", "space_group": "P4/mmm", "property": "magnetic moments under pressure", "method": {"name": "r²SCAN, from cells of slightly less and more volume with the shape and atoms relaxed, at 0 K", "program": "dft", "known_error": "In our tests of r²SCAN on three strongly magnetic metals, the net moment's fall with pressure was within 12% of the measured one in two of them, but three times too small in YFe₂, and in 29 crystals whose d ln m/d ln V was 1 or more, another meta-GGA found no magnetic order in half, and typically differed by a factor of two in the rest."}, "notes": ["The values leave out spin–orbit coupling.", "The remaining notes are on the crystal's structure and ground state.", "r²SCAN puts the magnetic metals Cr, Fe and Co too low in energy beside many of their compounds, so one that has been made can seem unstable, most of all where that element is among its competing phases.", "r²SCAN can give a metal moments that are too large, or that the real one lacks, and can choose the wrong order."], "caution": "The crystal's structure or ground state is in some doubt; see the notes after the results.", "values": {"log_moment_slope_with_log_volume": 2.42, "hydrostatic_bulk_modulus_GPa": 183}, "structure": {"cell": {"a": 2.873, "c": 14.592}, "sites": [["Co", "2g", 0, 0, 0.2081], ["Co", "2g", 0, 0, 0.4033], ["Pt", "1a", 0, 0, 0], ["Al", "1d", 0.5, 0.5, 0.5], ["Al", "2h", 0.5, 0.5, 0.1159], ["Al", "2h", 0.5, 0.5, 0.3077]], "relaxed_in": "r²SCAN", "starting_structure": "a calculated one from the Alexandria database"}, "ground_state": {"method": "r²SCAN", "program": "dft", "energy_above_hull_meV_per_atom": 29, "magnetic_order": "antiferromagnetic"}, "notes_on_the_results": {"notes": ["With 2% less and more volume (steps of 0.02 in ln V), and the shape and atoms relaxed, in the same magnetic order, the pressure changes by +3.82 and −3.49 GPa, which is a bulk modulus of 183 GPa. Each 1% of volume changes a by 0.33% and c by 0.33%.", "The integral of the spin density's size, which is 0.37 μB per atom, changes by −4.77% when squeezed and by +4.90% when stretched, so d ln m/d ln V is 2.42.", "The remaining notes are on the crystal's structure and ground state.", "In its magnetic order, a distortion strains the crystal by up to 1.7%, which is averaged out in the structure that is given."]}, "run_times": {"this_property": ["r²SCAN relaxation in a fixed cell, 8 runs (20 atoms, 420 k-points, spin-polarised): from 32 s (3 steps) to 53 s (4 steps) on 16 vCPUs (AMD EPYC), summing to 5.5 min."]}}